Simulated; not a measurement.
{"formula": "Li3BaMnN3", "space_group": "R-3", "property": "relaxed structure and formation energy", "method": {"name": "r²SCAN", "program": "dft", "known_error": "On compounds other than oxides and halides in our tests, it missed measured formation enthalpies by 0.06 eV per atom and volumes by 1.6% on average. Its competing phases and elements may have used any of our builds. Put on one zero, their energies agreed within 0.13 meV per atom in nine of ten, but about one magnetic run in fifty ended in another state."}, "notes": ["A learned potential took the relaxation's first steps, and DFT finished it. No distortion of lower symmetry was looked for, except any that an order of spins or orbitals brings, so the crystal may be unstable against one.", "The hull is built from a list of measured and predicted phases of these elements, in the same method. Most of those were relaxed by a learned potential and then loosely by DFT, which in a few left the potential's cell as it was.", "In our tests the cohesive energies of 22 transition metals missed by 0.4 eV per atom on average, and a compound carries its elements' errors in proportion.", "The formation energy is relative to bcc Li, bcc Ba, antiferromagnetic δ-Mn (lower in r²SCAN than its usual form) and N₂ molecules.", "Our list of phases has no other structure of this formula, so none was compared.", "Its gap is called direct or indirect in the zone of the magnetic cell, which is twice as large as the crystal's primitive cell and folds its bands.", "r²SCAN can choose the wrong magnetic order, or give one to a crystal that really has none."], "caution": "Some of these results are doubtful; see the notes after them.", "values": {"formation_energy_eV_per_atom": -0.698, "energy_above_hull_meV_per_atom": 25, "cohesive_energy_eV_per_atom": 3.74, "band_gap_eV": 1.07, "gap_is_direct": false, "least_direct_gap_eV": 1.12, "density_g_per_cm3": 4.19, "volume_Å3_per_atom": 12.64, "magnetic_order": "antiferromagnetic", "kind_of_order_is_decided_in_this_method": true, "net_moment_μB_per_formula_unit": 0.0, "dimensions_of_bonding": 3, "is_polar": false, "nearest_neighbours_Å": {"Mn–N": 1.76, "Li–N": 2.11, "Ba–N": 2.75}, "neighbours": {"Li": "4 N (2 at 2.11, 1 at 2.14 and 1 at 2.25 Å) [LiN₄, with angles of 85 to 125°]", "Ba": "6 N (3 at 2.75 and 3 at 2.94 Å) [BaN₆ octahedron, angles 79 to 106°]", "Mn": "3 N at 1.76 Å, 3 Li at 2.57 Å and 1 Mn at 2.82 Å", "N": "1 Mn at 1.76 Å, 4 Li (2 at 2.11, 1 at 2.14 and 1 at 2.25 Å) and 2 Ba at 2.75 and 2.94 Å"}, "shortest_distances_of_other_pairs_Å": {"Li–Li": 2.41, "Li–Ba": 3.2, "Ba–Ba": 3.44, "Ba–Mn": 3.67}, "lowest_mixture_of_other_formulas": [{"formula": "Li7MnN4", "space_group": "P-43n", "share_of_atoms": 0.643, "formation_energy_eV_per_atom": -0.674}, {"formula": "Ba3MnN3", "space_group": "P6_3/m", "share_of_atoms": 0.225, "formation_energy_eV_per_atom": -0.825, "structure_is_from": "the Materials Project"}, {"formula": "BaMnN2", "space_group": "Cmce", "share_of_atoms": 0.114, "formation_energy_eV_per_atom": -0.817, "structure_is_from": "the Materials Project"}, {"formula": "Mn3N2", "space_group": "I4/mmm", "share_of_atoms": 0.018, "formation_energy_eV_per_atom": -0.585, "structure_is_from": "the Materials Project"}], "energy_above_that_mixture_meV_per_atom": 25}, "structure": {"cell": {"a": 5.95, "c": 19.782}, "sites": [["Li", "18f", 0.0288, 0.3948, 0.3675], ["Ba", "6c", 0, 0, 0.1607], ["Mn", "6c", 0, 0, 0.4288], ["N", "18f", 0.0063, 0.2882, 0.5946]], "relaxed_in": "r²SCAN", "before_relaxation": {"source": "a calculated one, made by putting other elements into a structure from the Materials Project or the Crystallography Open Database and relaxing it with the learned potential PET-OMat", "space_group": "R-3", "cell": {"a": 5.94, "c": 20.164}, "sites": [["Li", "18f", 0.0326, 0.4005, 0.3671], ["Ba", "6c", 0, 0, 0.1583], ["Mn", "6c", 0, 0, 0.4258], ["N", "18f", 0.0055, 0.2894, 0.5959]]}}, "notes_on_the_results": {"notes": ["Through its 4 N, Li shares edges with 3 Li, 2 Ba and 1 Mn, and corners with 6 Li (Li–N–Li 89 to 129°), 4 Ba and 2 Mn. Through its 6 N, Ba shares edges with 6 Li and 3 Ba, and corners with 12 Li and 6 Mn. Through its 3 N, Mn shares edges with 3 Li, and corners with 6 Li and 6 Ba.", "Without a U, the gap in r²SCAN of a compound with moments on an open d shell can be several times too narrow."]}, "run_times": {"relaxation_and_ground_state": ["The learned potential PET-OMat, first guess at the structure, which DFT may not use (16 atoms): 13 s on 4 vCPUs (AMD EPYC).", "r²SCAN single point, 20 runs: from 6 s (16 atoms, 196 k-points, light settings) to 2.4 min (32 atoms, 100 k-points, spin-polarised, light settings) on 4 vCPUs, summing to 16 min.", "r²SCAN relaxation, 2 runs (spin-polarised): 23 s (32 atoms, 50 k-points, 7 steps) and 68 s (16 atoms, 200 k-points, 6 steps) on 4 vCPUs.", "r²SCAN relaxation (32 atoms, 48 k-points, spin-polarised, 7 steps): 45 s on 16 vCPUs (AMD EPYC).", "r²SCAN single point with band energies, 3 runs (32 atoms, 100 k-points, spin-polarised): from 34 s (bands at 30 k-points) to 2.0 min (bands at 53 k-points) on 4 vCPUs, summing to 3.3 min.", "Together these used 95 vCPU-minutes."]}}